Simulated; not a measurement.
{"formula": "MgIr2Sn", "space_group": "P4/mmm", "property": "plasma frequency and Fermi velocity", "method": {"name": "r²SCAN", "program": "The DFT code and BoltzTraP2 26.3.1", "known_error": "In our tests on 28 metals, its plasma frequencies missed the measured ones by 13% in the median and were mostly too high, most of all in the magnets Fe and FeSn, at 1.7 and 2.6 times the measured."}, "notes": ["BoltzTraP2 interpolated the bands from 4851 irreducible k-points. The sums over the Fermi surface are at 300 K, without spin–orbit coupling. The plasma frequency is Drude's, unscreened. All electrons are taken to have one mean free path λ, which isn't calculated. Correlations that make electrons heavier are left out."], "caution": "The crystal's structure or ground state is in some doubt; see the notes after the results.", "structure": {"cell": {"a": 3.205, "c": 6.168}, "sites": [["Mg", "1a", 0, 0, 0], ["Ir", "2h", 0.5, 0.5, 0.2514], ["Sn", "1b", 0, 0, 0.5]], "relaxed_in": "r²SCAN", "starting_structure": "a calculated one from the Open Quantum Materials Database"}, "values": {"plasma_frequency_eV": 4.27, "rms_fermi_velocity_1e5_m_per_s": 4.67, "resistivity_times_mean_free_path_1e-16_ohm_m2": 17.8, "lowest_plasma_frequency_eV": 3.81, "highest_plasma_frequency_eV": 4.49, "resistivity_times_mean_free_path_along_best_axis_1e-16_ohm_m2": 14.5, "resistivity_times_mean_free_path_along_worst_axis_1e-16_ohm_m2": 32.8}, "ground_state": {"method": "r²SCAN", "program": "dft", "energy_above_hull_meV_per_atom": 108, "magnetic_order": "none"}, "notes_on_the_results": {"notes": ["The plasma frequency is 4.49 eV in the ab plane and 3.81 along c, with a root mean square of 4.27. On their own k-mesh, these sums have 0.51 states per eV and atom at the Fermi level.", "The resistivity times λ is 14.5 × 10⁻¹⁶ Ω m² in the ab plane and 32.8 along c, with a harmonic mean of 17.8.", "The remaining notes are on the crystal's structure and ground state.", "Another structure of this formula, one from the Materials Project in space group Fm-3m, lies 90 meV per atom below the crystal."]}, "run_times": {"this_property": ["r²SCAN single point with band energies, 7 runs (4 atoms, 720 k-points): from 7 s (bands at 126 k-points) to 12 s (bands at 726 k-points) on 4 vCPUs (Intel Xeon), summing to 67 s.", "r²SCAN single point with band energies, 3 runs (4 atoms, 720 k-points): from 8 s (bands at 1,848 k-points) to 18 s (bands at 2,426 k-points) on 16 vCPUs (Intel Xeon), summing to 42 s.", "BoltzTraP2, band interpolation and Boltzmann transport, 4 runs (4 atoms, 6 bands): from 8 s (126 irreducible k-points) to 27 s (1,848 irreducible k-points) on 4 vCPUs (AMD EPYC), summing to 61 s.", "BoltzTraP2, band interpolation and Boltzmann transport (4 atoms, 6 bands, 4,851 irreducible k-points): 2.5 min on 32 vCPUs (AMD EPYC).", "Together these used 1.7 vCPU-hours."]}}